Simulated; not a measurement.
{"formula": "Lu2TiO5", "space_group": "Pnma", "property": "electric field gradients and quadrupole couplings", "method": {"name": "r²SCAN", "program": "dft", "known_error": "In our tests on 74 crystals, 83 quadrupole couplings of various elements lay typically 10% from the measured ones, and within 25% four times in five, though small ones can be far off."}, "notes": ["The gradients are for atoms at rest. Vzz is the tensor's principal value of largest size. A coupling is the size of eQVzz/h, for the isotope's tabulated quadrupole moment Q (Stone, IAEA, INDC(NDS)-0833, 2021). A site's number counts its element's sites in the structure's order.", "Spin–orbit coupling is left out, which can move the gradients at and beside Lu. In our tests it moved some heavy elements' by next to nothing, and Bi's in Bi₂Se₃ by over half.", "The remaining notes are on the crystal's structure and ground state.", "In a wide-gap oxide of Ti, V, Nb, Ta, Mo or W, the gap in r²SCAN is typically 0 to 15% below the measured edge of absorption, by our tests."], "caution": "Some of these results are doubtful; see the notes after them.", "structure": {"cell": {"a": 7.251, "b": 3.573, "c": 15.155}, "sites": [["Lu", "4c", 0.0883, 0.25, 0.0895], ["Lu", "4c", 0.1444, 0.25, 0.7342], ["Ti", "4c", 0.1236, 0.25, 0.426], ["O", "4c", 0.2808, 0.25, 0.3292], ["O", "4c", 0.3472, 0.25, 0.5019], ["O", "4c", 0.3919, 0.25, 0.1493], ["O", "4c", 0.4216, 0.25, 0.9537], ["O", "4c", 0.4146, 0.25, 0.679]], "relaxed_in": "r²SCAN", "starting_structure": "a calculated one from the Materials Project"}, "values": {"sites": {"Lu1": {"Vzz_1e21_V_per_m2": 21.7, "asymmetry": 0.38, "isotope": "175Lu", "quadrupole_coupling_size_MHz": 1835, "highest_NQR_line_MHz": 388}, "Lu2": {"Vzz_1e21_V_per_m2": 34.6, "asymmetry": 0.89, "isotope": "175Lu", "quadrupole_coupling_size_MHz": 2922, "highest_NQR_line_MHz": 573}, "Ti": {"Vzz_1e21_V_per_m2": -5.61, "asymmetry": 0.63, "Vzz_axis": "along b", "isotope": "49Ti", "quadrupole_coupling_size_MHz": 33.5, "highest_NQR_line_MHz": 6.88}, "O1": {"Vzz_1e21_V_per_m2": -1.06, "asymmetry": 0.31, "isotope": "17O", "quadrupole_coupling_size_MHz": 0.655, "highest_NQR_line_MHz": 0.193}, "O2": {"Vzz_1e21_V_per_m2": 1.23, "asymmetry": 0.51, "isotope": "17O", "quadrupole_coupling_size_MHz": 0.761, "highest_NQR_line_MHz": 0.218}, "O3": {"Vzz_1e21_V_per_m2": 1.72, "asymmetry": 0.56, "isotope": "17O", "quadrupole_coupling_size_MHz": 1.07, "highest_NQR_line_MHz": 0.304}, "O4": {"Vzz_1e21_V_per_m2": 1.63, "asymmetry": 0.93, "isotope": "17O", "quadrupole_coupling_size_MHz": 1.01, "highest_NQR_line_MHz": 0.27}, "O5": {"Vzz_1e21_V_per_m2": -2.2, "asymmetry": 0.18, "isotope": "17O", "quadrupole_coupling_size_MHz": 1.36, "highest_NQR_line_MHz": 0.405}}}, "ground_state": {"method": "r²SCAN", "program": "dft", "energy_above_hull_meV_per_atom": 15, "magnetic_order": "none"}, "notes_on_the_results": {"notes": ["Where the asymmetry is near 1, Vzz's sign and axis say little.", "The remaining notes are on the crystal's structure and ground state.", "The crystal lies 15 meV per atom above another structure of this formula, one from the Materials Project in space group Pnma too but with its atoms arranged differently."]}, "run_times": {"this_property": ["r²SCAN single point with electric field gradients (32 atoms, 96 k-points): 24 s on 16 vCPUs (AMD EPYC)."]}}